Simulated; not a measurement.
{"formula": "Mg5ScS6", "space_group": "C2/m", "property": "magnetic ground state among collinear orders", "method": {"name": "r²SCAN", "program": "dft", "known_error": "On metals with no moment on V to Ni or in an f shell in our tests, it told rightly whether a magnet has a net moment or is an antiferromagnet in 4 of 7, gave moments to 7 of 18 that have no magnetic order, and made weak magnets' moments several times too large. Its competing phases and elements may have used any of our builds. Put on one zero, their energies agreed within 0.13 meV per atom in nine of ten, but about one magnetic run in fifty ended in another state."}, "notes": ["The moments are spins alone, and a site's is that within a sphere whose radius is about 0.4 of its atom's shortest bond.", "r²SCAN can give a metal moments that are too large, or that the real one lacks, and can choose the wrong order."], "caution": "Some of these results are doubtful; see the notes after them.", "values": {"magnetic_order": "antiferromagnetic", "kind_of_order_is_decided_in_this_method": true, "net_moment_μB_per_formula_unit": 0.0, "site_moments_μB": {"Sc": [0.54, -0.54]}, "list_of_orders": [{"order": "the ground state's order (spins opposed in all of the Sc–Sc pairs at 6.39 Å and 1/3 at 6.41 Å)", "energy_meV_per_magnetic_atom": -5.9}, {"order": "spins opposed in none of the Sc–Sc pairs at 6.39 Å and 1/3 at 6.41 Å", "energy_meV_per_magnetic_atom": -2.9}, {"order": "parallel spins", "energy_meV_per_magnetic_atom": 0}, {"order": "spins opposed in all of the Sc–Sc pairs at 6.39 Å and 2/3 at 6.41 Å", "energy_meV_per_magnetic_atom": 0.7}]}, "structure": {"cell": {"a": 6.397, "b": 11.095, "c": 6.407, "beta": 109.42}, "sites": [["Mg", "2a", 0, 0, 0], ["Mg", "4g", 0, 0.3328, 0], ["Mg", "4h", 0, 0.1669, 0.5], ["Sc", "2d", 0, 0.5, 0.5], ["S", "4i", 0.2473, 0, 0.754], ["S", "8j", 0.2468, 0.1689, 0.2478]], "relaxed_in": "r²SCAN", "starting_structure": "a calculated one from the Alexandria database"}, "ground_state": {"method": "r²SCAN", "program": "dft", "energy_above_hull_meV_per_atom": 78}, "notes_on_the_results": {"notes": ["By their coarse meshes of k-points, the list's energies can be several meV off.", "Spins are opposed in half of the Sc–Sc pairs at 6.40 Å and in all at 7.40 Å. The spins form alternating (110) layers, 5.3 Å apart. With its spins parallel, the net moment is 1.00 μB per formula unit, which counts the spin outside the spheres too.", "This is the lowest state found from seven collinear starts. The list's distances and energies, per Sc, are from rougher runs with fewer k-points, on the structure relaxed from parallel spins. With the two compared states relaxed and with the full k-points, this state lies 10.7 meV per Sc below parallel spins. The list leaves out further states, from +1.3 up.", "In its magnetic order, a distortion strains the crystal by up to 0.2% and shifts atoms by up to 0.02 Å, which is averaged out in the structure that is given.", "The ground state's Fermi level lies about 0.4 eV above a gap of about 3.2 eV, with 2 electrons between them for every 24 atoms."]}}